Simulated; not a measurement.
{"material": "amorphous Si₇₈Mg₂₂ oxynitride with 62% N", "family": "silicate glasses and oxynitrides", "design": {"base": "Si", "second": "Mg", "second_percent": 22, "third": null, "third_percent": 0, "fourth": null, "fourth_percent": 0, "nitrogen": 62}, "nominal_atomic_percent": {"Mg": 9.33, "N": 35.72, "O": 21.89, "Si": 33.07}, "method": "One cell of this glass, which learned potentials quenched from the melt and DFT then relaxed. One cell's values scatter about the glass's. Springs kept the hot anions from pairing. So fast a quench leaves more disorder than a real glass has, and the composition may really crystallise or unmix. VASP then calculated the cells in r²SCAN+rVV10 at one k-point, without spin. A cell counts as relaxed if no force is over 0.15 eV/Å. A learned potential proposes how the ions follow a strain or a field, and directions in which it slides are pinned. That can leave one cell's modulus a fifth too high. The moduli are Voigt's averages, an upper bound. Neighbours are counted within 1.32 times the cation's usual distance to its three nearest anions, and their means are over the cations. The mean bond length averages each kind of bond's median. The formation energy is from the elements' crystals and molecules, whose runs had their own cutoff and k-meshes, with no correction. The electrons' responses are plain r²SCAN's. The spectrum is of independent electrons on a finer mesh, with the empty bands raised by HSE06's shift. Tauc's line is fitted where α is 30,000 to 200,000 per cm, and no gap is given where it ends well below the cells' lowest transitions. The index is at 633 nm, from ε∞ in a finite field, with that spectrum's dispersion.", "check_against_measurements": {"summary": "Against measurements on dense films and bulk glasses of oxides and oxynitrides, this method's mean error, and its root-mean-square error in a change, were: density 1% low and 5% (45 cases); Young's modulus 18% low and 21% (29 cases); index 1% high and 3% (34 cases); dielectric constant κ 3% low and 37% (76 cases); Tauc gap 13% low and 23% (31 cases, and 1 with no value). Over amorphous materials of all sorts, they were 1% high and 2% for 50 bond lengths, and 1% high and 13% for 53 coordination numbers. No formation energy or thermal conductivity was compared.", "properties": {"density": {"bar": "met", "least_change_taken_as_resolved": "12%"}, "Young's modulus": {"bar": "missed, with an error in a change of 21% (23% among films), against a bar of 11% and 64% for predicting no change", "least_change_taken_as_resolved": "26%"}, "refractive index": {"bar": "missed, with an error in a change of 4.1% among films, against a bar of 3.5% and 19% for predicting no change", "least_change_taken_as_resolved": "7%"}, "dielectric constant κ": {"bar": "missed, with an error in a change of 37% (45% among films), against a bar of 15% and 90% for predicting no change", "least_change_taken_as_resolved": "45%"}, "Tauc gap": {"bar": "missed, with an error in a change of 23%, against a bar of 9% and 39% for predicting no change", "least_change_taken_as_resolved": "26%"}, "mean bond length": {"bar": "missed, with an error in a change of 2.7% among films, against a bar of 2% and 22% for predicting no change", "least_change_taken_as_resolved": "4%"}, "mean coordination number": {"bar": "missed, with an error in a change of 13% (15% among films), against a bar of 10% and 69% for predicting no change", "least_change_taken_as_resolved": "17%"}}}, "atoms_in_the_cell": {"Mg": 10, "N": 36, "O": 22, "Si": 33}, "density_g_per_cm3": 2.812, "youngs_modulus_gpa": 169.972, "mean_coordination": 4.163, "mean_bond_length_angstrom": 1.811, "formation_energy_ev_per_atom": -1.753, "static_dielectric_constant": 8.318, "refractive_index": 1.835, "tauc_gap_ev": 4.751, "bulk_modulus_gpa": 116.75, "shear_modulus_gpa": 67.591, "electronic_dielectric_constant": 3.286, "hse06_gap_between_levels_at_gamma_ev": 4.237, "failures": [], "structure_from_the_learned_potential": {"cubic_cell_side_angstrom": 10.639, "positions_angstrom": {"Mg": [[5.388, 1.031, 6.329], [9.187, 5.439, 2.066], [6.88, 4.782, 3.853], [0.241, 7.827, 6.94], [2.811, 0.538, 4.191], [7.235, 10.132, 1.301], [10.016, 4.337, 6.838], [2.638, 1.55, 1.459], [8.011, 2.158, 5.058], [5.048, 4.937, 0.391]], "N": [[2.989, 10.28, 7.943], [2.959, 4.863, 9.379], [9.824, 8.832, 10.261], [3.142, 0.227, 0.036], [2.885, 4.113, 3.734], [6.179, 9.947, 7.26], [7.138, 3.951, 5.57], [1.74, 8.676, 0.739], [10.166, 7.24, 1.559], [2.321, 6.538, 5.02], [3.082, 2.426, 8.884], [1.736, 8.907, 6.0], [8.001, 8.832, 2.59], [6.829, 3.506, 10.49], [8.144, 6.336, 3.694], [3.226, 4.441, 6.567], [5.404, 1.029, 9.16], [0.778, 6.385, 10.24], [8.41, 0.282, 8.776], [6.625, 9.303, 10.164], [9.764, 1.438, 4.28], [4.366, 8.106, 6.421], [4.044, 8.386, 9.481], [5.633, 4.095, 2.431], [8.043, 4.873, 8.133], [4.136, 1.713, 2.951], [7.195, 2.362, 7.85], [1.174, 2.894, 0.348], [9.336, 2.842, 9.593], [3.476, 9.112, 3.852], [5.367, 3.885, 8.179], [9.669, 2.28, 6.837], [3.673, 3.46, 0.905], [9.5, 6.364, 6.224], [10.399, 9.985, 2.194], [2.329, 7.128, 7.839]], "O": [[9.352, 7.139, 8.621], [6.848, 8.438, 5.064], [1.246, 0.812, 6.006], [2.102, 6.273, 2.209], [1.438, 1.178, 2.938], [8.874, 5.558, 0.006], [0.147, 9.787, 7.822], [8.184, 3.836, 2.289], [6.948, 7.268, 7.323], [5.658, 7.472, 3.08], [0.125, 0.409, 10.204], [4.385, 8.523, 1.181], [3.598, 1.947, 5.606], [9.748, 1.739, 1.533], [6.344, 1.166, 4.584], [0.141, 5.454, 3.839], [1.098, 3.213, 5.474], [5.636, 10.127, 2.617], [10.162, 8.014, 4.151], [0.97, 5.256, 7.582], [5.89, 6.58, 10.613], [6.749, 1.564, 1.922]], "Si": [[6.097, 8.456, 6.499], [6.854, 3.926, 7.16], [0.313, 9.642, 0.648], [2.778, 3.317, 5.317], [1.862, 5.545, 3.67], [1.741, 5.944, 8.96], [3.692, 3.859, 8.11], [1.186, 7.078, 1.132], [6.065, 2.6, 9.13], [10.468, 0.982, 2.834], [8.301, 4.264, 9.759], [4.066, 3.405, 2.558], [3.636, 0.809, 9.169], [3.024, 8.2, 5.197], [7.202, 7.777, 3.607], [0.08, 1.877, 5.592], [6.641, 10.356, 8.822], [5.653, 1.063, 3.126], [1.585, 10.218, 6.973], [4.714, 8.777, 2.816], [8.344, 6.464, 7.506], [10.409, 2.138, 0.103], [9.602, 6.512, 4.554], [2.314, 5.873, 6.591], [5.502, 8.074, 10.355], [6.871, 3.217, 1.617], [3.228, 9.223, 0.14], [9.797, 10.061, 9.114], [9.776, 7.056, 10.28], [8.769, 1.891, 8.19], [9.627, 8.533, 2.669], [2.566, 3.411, 10.295], [3.476, 8.513, 7.868]]}}, "structure_relaxed_by_dft": {"cubic_cell_side_angstrom": 10.616, "positions_angstrom": {"Mg": [[5.375, 1.04, 6.318], [9.173, 5.433, 2.061], [6.858, 4.791, 3.843], [0.232, 7.815, 6.921], [2.791, 0.529, 4.184], [7.231, 10.121, 1.3], [9.987, 4.333, 6.829], [2.625, 1.558, 1.46], [7.981, 2.151, 5.027], [5.055, 4.906, 0.407]], "N": [[2.982, 10.257, 7.922], [2.952, 4.859, 9.359], [9.808, 8.819, 10.248], [3.12, 0.221, 0.039], [2.881, 4.094, 3.725], [6.154, 9.928, 7.248], [7.12, 3.938, 5.552], [1.747, 8.635, 0.732], [10.144, 7.228, 1.554], [2.299, 6.52, 5.001], [3.067, 2.423, 8.87], [1.731, 8.89, 5.983], [7.998, 8.831, 2.591], [6.806, 3.5, 10.47], [8.128, 6.331, 3.679], [3.219, 4.433, 6.547], [5.386, 1.019, 9.154], [0.764, 6.353, 10.218], [8.381, 0.285, 8.764], [6.623, 9.271, 10.15], [9.73, 1.443, 4.272], [4.353, 8.083, 6.387], [4.048, 8.366, 9.447], [5.632, 4.071, 2.431], [8.021, 4.868, 8.115], [4.122, 1.698, 2.945], [7.186, 2.363, 7.835], [1.173, 2.883, 0.363], [9.311, 2.85, 9.578], [3.448, 9.086, 3.818], [5.347, 3.863, 8.148], [9.664, 2.286, 6.836], [3.666, 3.454, 0.911], [9.476, 6.351, 6.21], [10.414, 9.965, 2.201], [2.319, 7.115, 7.816]], "O": [[9.33, 7.136, 8.6], [6.843, 8.443, 5.052], [1.242, 0.814, 5.982], [2.105, 6.244, 2.201], [1.431, 1.208, 2.944], [8.835, 5.563, 0.009], [0.142, 9.769, 7.805], [8.188, 3.827, 2.282], [6.92, 7.253, 7.308], [5.65, 7.446, 3.076], [0.127, 0.421, 10.175], [4.388, 8.488, 1.167], [3.599, 1.934, 5.603], [9.708, 1.72, 1.527], [6.328, 1.149, 4.577], [0.135, 5.424, 3.82], [1.098, 3.214, 5.457], [5.629, 10.092, 2.605], [10.158, 7.991, 4.15], [0.958, 5.241, 7.569], [5.889, 6.543, 10.585], [6.743, 1.553, 1.917]], "Si": [[6.075, 8.443, 6.477], [6.834, 3.919, 7.145], [0.335, 9.628, 0.647], [2.782, 3.307, 5.304], [1.851, 5.515, 3.66], [1.734, 5.935, 8.939], [3.673, 3.852, 8.091], [1.184, 7.046, 1.127], [6.045, 2.586, 9.113], [10.441, 0.982, 2.832], [8.269, 4.264, 9.74], [4.066, 3.392, 2.561], [3.618, 0.806, 9.15], [3.007, 8.18, 5.169], [7.194, 7.776, 3.6], [0.078, 1.882, 5.576], [6.62, 10.326, 8.811], [5.639, 1.049, 3.116], [1.576, 10.199, 6.952], [4.703, 8.746, 2.801], [8.319, 6.455, 7.488], [10.379, 2.143, 0.11], [9.581, 6.491, 4.542], [2.305, 5.862, 6.572], [5.499, 8.04, 10.326], [6.872, 3.205, 1.618], [3.225, 9.192, 0.133], [9.765, 10.036, 9.098], [9.748, 7.048, 10.262], [8.755, 1.89, 8.176], [9.622, 8.524, 2.672], [2.558, 3.414, 10.28], [3.47, 8.498, 7.839]]}}, "run_times": ["melt and quench on the learned potential PET-MAD-S 1.6 (with VASP's single points, to correct its pressure), 6 runs (99 to 102 atoms): 3,018 to 4,022 s each on 4 vCPUs (Intel Xeon).", "r²SCAN+rVV10 relaxation in VASP, 6 runs (99 to 102 atoms): 152 to 387 s each on 16 vCPUs (AMD EPYC, Intel Xeon).", "r²SCAN response to a field in VASP, 4 runs (99 to 102 atoms): 890 to 1,543 s each on 16 vCPUs (AMD EPYC, Intel Xeon).", "r²SCAN+rVV10 force constants in VASP, 4 runs (99 to 102 atoms): 345 to 666 s each on 16 vCPUs (AMD EPYC, Intel Xeon).", "r²SCAN+rVV10 elastic constants in VASP, 6 runs (99 to 102 atoms): 526 to 995 s each on 16 vCPUs (AMD EPYC, Intel Xeon).", "HSE06 levels in VASP, 4 runs (99 to 102 atoms): 74 to 169 s each on 16 vCPUs (AMD EPYC, Intel Xeon).", "r²SCAN optical spectrum in VASP, 4 runs (99 to 102 atoms): 458 to 578 s each on 16 vCPUs (AMD EPYC, Intel Xeon)."]}